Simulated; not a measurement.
{"guest": "Cu", "face": "ScSi(010)", "about": "Cu in place of Si, from the face inwards. That bears on whether it gathers at the face of a growing film of ScSi, or is buried in it. The face was cut from the crystal with a = 3.98, b = 9.87, c = 3.66 Å, with Sc outermost.", "method": "Plane-wave PAW DFT in VASP 6.6.1, with its usual datasets at 450 eV. rev-vdW-DF2 made the structures, from the proposals of the learned potential PET-MAD. RPBE, BEEF-vdW and r²SCAN+rVV10 are single points on those, with all lengths scaled to each one's own lattice. The face is an ideal one, in a small cell with no other defect, and energies are electronic unless they say otherwise. The slab is Sc24Si24, 12.5 Å thick with its lowest 16 atoms held, in a cell of 0.58 nm² by 26.1 Å. Its k-mesh is 3×3 for structures and 4×4 shifted for energies, which are extrapolated from a Gaussian smearing of 0.2 eV, and have a dipole correction. The slab's runs have no spin, and each state was tested for a magnet from one start in rev-vdW-DF2. Against rev-vdW-DF2's, lengths are +1.2% in RPBE, +0.1% in BEEF-vdW, +0.2% in r²SCAN+rVV10. The guest is counted from solid Cu, and the atom that it replaces from solid Si, which needn't be in equilibrium with this compound.", "search": "One Si atom was replaced in each of 3 of its planes. At each site, PET-MAD relaxed 32 starts up to 1.5 Å off the site, and DFT the lowest one or two that stayed within 2.4 Å of it and left the other atoms on theirs. Any structure in which whole planes of the film had slid was set aside, even if lower, since these values are for the unfaulted film. The guest may be lower between the atoms, on top of the face, or where a neighbour has filled the site, none of which is sought here, and nor is any barrier.", "known_errors": ["Our check against measurements, mostly quoted ones, had only lone atoms in pure metals, with no halogen and only two on a lattice site. It added the interstitials' zero-point energies. For the deepest H's energy against the enthalpy of solution in the bulk, in 14 cases (H), rev-vdW-DF2 was off by a mean 0.11 eV (24% of their mean size), and by 21% in the changes between them, which met our mark. The first figure is 42% in RPBE, 52% in BEEF-vdW and 23% in r²SCAN+rVV10. For the face's state against the deepest, beside the enthalpy of segregation, in 15 cases (C, S, Si and H), rev-vdW-DF2 was off by a mean 0.29 eV (23% of their mean size), and by 56% in the changes between them, which missed our mark. The first figure is 25% in RPBE, 25% in BEEF-vdW and 30% in r²SCAN+rVV10. Those on a lattice site were off by 0.70 eV (50%) and 0.75 eV (79%), against measurements that we had marked beforehand as weak.", "In random samples, the differences between a case's states and tops moved by a mean 0.01 eV (1% of their mean size) and at most 0.10 eV, in 174 cases, with two more k-points each way in rev-vdW-DF2. Lone atoms' formation energies then moved by a mean 0.01 eV (1% of their mean size) and at most 0.14 eV, in 171 cases. The Bader charges' grid wasn't tested.", "Our DFT code, a second code with its own datasets, differed on the energies between states and tops by a mean 0.02 eV (1% of their mean size) and at most 0.14 eV, in 122 cases, and in r²SCAN+rVV10 by a mean 0.02 eV (1% of their mean size) and at most 0.15 eV, in 122 cases. It didn't repeat the formation energies.", "On lattice sites, a larger slab moved those differences in rev-vdW-DF2 by a mean 0.11 eV (13% of their mean size) and at most 0.53 eV, in 18 cases, and the formation energies by a mean 0.09 eV (5% of their mean size) and at most 0.59 eV, in 20 cases.", "Between the atoms, a larger slab moved those differences in rev-vdW-DF2 by a mean 0.08 eV (4% of their mean size) and at most 0.37 eV, in 9 cases, and the formation energies by a mean 0.05 eV (4% of their mean size) and at most 0.20 eV, in 9 cases.", "With three times the starts, on the same potential, 1 of 119 states and 1 of 15 tops were new or over 0.05 eV lower."], "sites": [{"site_under_the_outermost_atoms_Å": 0.4, "the_guest_lies": "in the site", "formation_energy_eV": {"rev-vdW-DF2": 1.06, "RPBE": 0.95, "BEEF-vdW": 1.05, "r²SCAN+rVV10": 1.05, "range": "0.11 eV, 11% of their mean size", "signs": "agree"}, "energy_over_that_at_5.4_Å_eV": {"rev-vdW-DF2": -0.22, "RPBE": -0.18, "BEEF-vdW": -0.22, "r²SCAN+rVV10": -0.22, "range": "0.04 eV, 19% of their mean size", "signs": "agree"}, "in_rev-vdW-DF2": {"move_off_the_site_Å": 0.07, "height_over_the_clean_face's_outermost_atoms_Å": -0.46, "nearest_neighbours_Å": {"Si": [2.39, 2.39], "Sc": [2.7, 2.7, 2.7, 2.7, 2.94, 2.95]}, "bader_charge_e": -1.32, "largest_move_of_a_film_atom_Å": 0.06, "it_and_its_neighbours_Å": "Cu 0.00 0.00 -0.46; Si 0.00 -1.81 -2.02; Si 0.00 1.81 -2.02; Sc 1.95 1.80 0.03; Sc 1.95 -1.80 0.03; Sc -1.96 1.80 0.03; Sc -1.96 -1.80 0.03; Sc 1.99 0.00 -2.63; Sc -1.99 0.00 -2.63"}}, {"site_under_the_outermost_atoms_Å": 2.1, "the_guest_lies": "in the site", "formation_energy_eV": {"rev-vdW-DF2": 1.08, "RPBE": 0.96, "BEEF-vdW": 1.08, "r²SCAN+rVV10": 1.06, "range": "0.12 eV, 11% of their mean size", "signs": "agree"}, "energy_over_that_at_5.4_Å_eV": {"rev-vdW-DF2": -0.2, "RPBE": -0.16, "BEEF-vdW": -0.2, "r²SCAN+rVV10": -0.21, "range": "0.05 eV, 26% of their mean size", "signs": "agree"}, "in_rev-vdW-DF2": {"move_off_the_site_Å": 0.13, "height_over_the_clean_face's_outermost_atoms_Å": -1.95, "nearest_neighbours_Å": {"Si": [2.4, 2.4], "Sc": [2.77, 2.77, 2.77, 2.77, 2.77, 2.77, 2.81]}, "bader_charge_e": -1.34, "largest_move_of_a_film_atom_Å": 0.07, "it_and_its_neighbours_Å": "Cu 0.00 0.00 -1.95; Si 0.00 -1.85 -0.42; Si 0.00 1.85 -0.42; Sc -1.97 -1.82 -2.63; Sc -1.97 1.82 -2.63; Sc 1.97 -1.82 -2.63; Sc 1.97 1.82 -2.63; Sc -1.98 0.00 0.00; Sc 1.98 0.00 0.00; Sc 0.00 0.00 -4.76"}}, {"site_under_the_outermost_atoms_Å": 5.4, "the_guest_lies": "in the site", "formation_energy_eV": {"rev-vdW-DF2": 1.28, "RPBE": 1.13, "BEEF-vdW": 1.27, "r²SCAN+rVV10": 1.27, "range": "0.15 eV, 12% of their mean size", "signs": "agree"}, "in_rev-vdW-DF2": {"move_off_the_site_Å": 0.06, "height_over_the_clean_face's_outermost_atoms_Å": -5.44, "nearest_neighbours_Å": {"Si": [2.37, 2.37], "Sc": [2.75, 2.75, 2.76, 2.76, 2.79, 2.91, 2.91]}, "bader_charge_e": -1.31, "largest_move_of_a_film_atom_Å": 0.04, "it_and_its_neighbours_Å": "Cu 0.00 0.00 -5.44; Si 0.00 1.81 -6.97; Si 0.00 -1.81 -6.97; Sc 1.97 -1.82 -4.82; Sc 1.97 1.82 -4.82; Sc -1.97 -1.82 -4.82; Sc -1.97 1.82 -4.82; Sc 0.00 0.00 -2.65; Sc 1.99 0.00 -7.57; Sc -1.99 0.00 -7.57"}}], "doubts": ["Some of these results are doubtful; see the notes after them."], "notes_on_the_results": {"doubts": ["The state at 2.1 Å may be a magnet, as its test with spin gave no usable energy.", "The state at 5.4 Å may be a magnet, as its test with spin gave no usable energy."]}, "run_times": ["rev-vdW-DF2 single points on a crystal at several volumes in VASP, 3 runs (1 to 4 atoms): 395 to 665 s each on 16 vCPUs (AMD EPYC).", "RPBE single points on a crystal at several volumes in VASP, 3 runs (1 to 4 atoms): 23 to 237 s each on 16 vCPUs (AMD EPYC).", "BEEF-vdW single points on a crystal at several volumes in VASP, 3 runs (1 to 4 atoms): 333 to 801 s each on 16 vCPUs (AMD EPYC, Intel Xeon).", "r²SCAN+rVV10 single points on a crystal at several volumes in VASP, 3 runs (1 to 4 atoms): 81 to 716 s each on 16 vCPUs (AMD EPYC, Intel Xeon).", "a search with the learned potential PET-MAD, 4 runs (48 atoms): 30 to 55 s each on 16 vCPUs (AMD EPYC, Intel Xeon).", "rev-vdW-DF2 relaxation of a slab in VASP, with the learned potential PET-MAD choosing the steps, 5 runs (48 atoms): 479 to 656 s each on 16 vCPUs (AMD EPYC, Intel Xeon).", "rev-vdW-DF2 single point on a slab in VASP, with Bader's charges by critic2, 4 runs (48 atoms): 401 to 527 s each on 16 vCPUs (AMD EPYC, Intel Xeon).", "RPBE, BEEF-vdW and r²SCAN+rVV10 single points on a slab in VASP, 4 runs (48 atoms): 854 to 1,450 s each on 16 vCPUs (AMD EPYC).", "rev-vdW-DF2 test for spin in VASP, 4 runs (48 atoms): 1,075 to 6,433 s each on 16 vCPUs (AMD EPYC, Intel Xeon)."]}